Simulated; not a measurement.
{"material": "amorphous SiO₂/largely crystalline HfO₂ with an oxide layer of Al, at 3.6×10¹⁴ cations/cm²", "family": "thinner and thicker dipole layers between amorphous silica and largely crystalline hafnia", "design": {"dopant": "Al", "codopant": null, "share": 50, "cations": 4}, "added_cations_1e14_per_cm2": {"Al": 3.63}, "method": "Learned potentials made this structure. NEP89 quenched the two films, and PET-MAD relaxed them, and then, with every mass set to 25 u, melted the middle of the stack at 5000 K, held it at 3200 K for 4.5 ps, cooled it to 1400 K in 9 ps and then to 100 K, and relaxed it. r²SCAN at 500 eV (PAW, Γ point, dipole correction) then relaxed it for up to 12 steps, towards 0.12 eV/Å. Atoms tagged 0 stayed where the potentials put them, and those tagged 2 moved as one body. The undoped stacks' and crystalline oxides' values were calculated beforehand in the DFT code, with the same PAW files. A threshold shift is the vacuum step of a blank, which is the same stack with a layer of HfO₂, less this stack's. The blank's layer has as many cations as this one. What HSE06 adds to the blank is taken from a blank with eight. No cell was tested for whether bonds still join the silica to the hafnia.", "check_against_measurements": "At this dose the method failed its check. With La, Al and Y, mean shifts from the blank were 0.165 V off, where predicting no shift gives 0.166, though the three came out in the measured order. From the stack with no layer, which wasn't the check's zero, they were 0.05 V off. The measured values were interpolated or scaled from other doses, and the other elements and quantities are unchecked at this one. Measured with Al alone, in other stacks: +40 mV for each 10¹⁴/cm² (Suarez-Segovia et al., IEEE Electron Device Letters), and +0.12 V for 0.56 nm of its oxide (Zheng et al., IEEE Transactions on Electron Devices, 2022).", "limits": "There is no silicon channel, gate metal or fixed charge, and the layer was put at the interface by hand. The potentials have no explicit long-range electrostatics. PET-MAD's energies favour large dipoles more than r²SCAN's do, so it probably exaggerates differences between layers. The slab's free faces can set its gap. The melt's height is fixed by an assumed volume for each oxide, which the added thickness mostly repeats.", "note": "This is one small glass. Its step scatters from glass to glass by 0.6 to 1.2 V, depending on the layer, so only the mean of many is a prediction. A state's shares are as the DFT code divides it among the atoms, and another division would give other shares.", "zero_of_the_shifts": "The blank only adds HfO₂ to HfO₂, which should shift nothing, yet its vacuum step lies 0.21 ± 0.05 V from that of the stack with no layer, for an unknown cause. So the zero of these shifts is unsure by about that much, and those from the blank were mostly more negative than the measured ones.", "threshold_shift_of_all_cells_V": {"mean": 0.254, "standard_error": 0.081, "cells": 128, "mean_from_the_stack_with_no_layer": 0.468}, "r2SCAN": {"vacuum_step_hafnia_less_silica_eV": -1.542, "slab_gap_eV": 4.495, "highest_filled_state_shares": {"O": 0.95, "Si": 0.01, "Hf": 0.04, "Al": 0.0}, "lowest_empty_state_shares": {"O": 0.39, "Si": 0.0, "Hf": 0.6, "Al": 0.01}, "threshold_shift_V": -0.343, "largest_force_left_eV_per_angstrom": 0.058, "dopants": {"Al": {"effective_coordination_number": 4.11, "oxygen_bond_angstrom": 1.795, "share_of_its_oxygens_on_Si": 0.47, "share_of_its_oxygens_on_Hf": 0.76}}, "Si_O_Si_bridges": 40, "oxygens_on_one_Si": 16, "O_O_bonds": 0}, "structure_from_the_learned_potentials": {"cell_angstrom": [10.5, 10.5, 28.0], "elements": "O O Si O Si Si Si O O O O Si O O O O O O O Si O Si O Si O Si Si O O Si O Si O O O O O Si O O Si O Si Si O O Si O O O O Si Si O O O Si O Si O O O O O O O O Si O Si Si O Hf O O Hf O Hf O O Hf O Hf O O O O O Hf Hf O O Hf O O O O Hf O O Hf O O O O O O O Hf Hf O O O O Hf O Hf O Hf Hf O O Hf Hf Hf O O Hf O O Hf O Hf O O O O Hf O Hf O O O O O Al O O Al O O Al Al O", "tags": "0111000110110110100101010110110110111100010001011111101100011000100111012211111112222121122112112121121111221221212222211222112122222111221121211111111111", "positions_angstrom": [[1.367, 3.552, 9.161], [8.912, 5.441, 15.326], [6.737, 5.128, 9.716], [2.007, 2.913, 14.277], [2.68, 0.043, 7.366], [1.785, 3.06, 7.665], [7.221, 2.867, 6.05], [5.816, 10.233, 13.45], [9.008, 8.564, 10.868], [1.906, 1.447, 7.598], [6.5, 8.699, 11.334], [5.386, 7.512, 11.401], [5.672, 4.278, 8.753], [0.505, 9.624, 14.265], [5.178, 7.005, 12.9], [3.459, 10.0, 8.712], [10.03, 2.255, 10.751], [0.466, 3.497, 6.74], [2.461, 7.602, 8.692], [8.911, 6.62, 14.176], [6.526, 1.433, 5.649], [3.482, 7.723, 15.409], [8.234, 2.994, 7.402], [7.705, 9.526, 10.672], [9.153, 5.465, 6.672], [7.269, 3.435, 14.058], [9.556, 1.105, 11.788], [6.089, 9.77, 6.883], [0.186, 10.478, 11.645], [5.272, 1.208, 13.837], [8.081, 5.749, 8.99], [0.061, 9.025, 10.995], [8.684, 3.762, 13.159], [5.876, 3.805, 6.263], [0.158, 6.562, 17.774], [10.458, 7.108, 14.264], [5.858, 6.245, 10.475], [0.705, 3.381, 10.653], [10.291, 7.312, 7.985], [7.688, 7.738, 7.46], [4.943, 3.433, 7.573], [9.798, 3.882, 17.045], [8.811, 6.591, 7.793], [9.366, 3.856, 6.52], [3.839, 0.305, 6.218], [3.983, 8.166, 10.815], [5.399, 0.698, 6.615], [1.933, 3.032, 11.669], [10.305, 4.675, 11.163], [8.676, 6.185, 12.608], [2.481, 7.89, 14.162], [2.56, 3.558, 15.699], [8.812, 4.767, 11.845], [5.242, 8.067, 8.673], [7.54, 4.333, 10.92], [8.064, 2.862, 15.351], [3.756, 8.474, 9.244], [8.5, 3.417, 5.13], [6.584, 8.789, 8.05], [3.917, 1.703, 13.064], [2.539, 7.548, 16.794], [1.533, 9.385, 7.069], [3.312, 3.668, 7.363], [7.314, 9.8, 9.099], [8.114, 0.462, 11.345], [0.505, 9.265, 9.462], [5.182, 1.82, 7.805], [0.967, 8.221, 13.661], [9.62, 1.483, 13.365], [2.972, 3.039, 12.927], [1.046, 8.33, 8.248], [0.902, 8.092, 12.019], [8.332, 9.716, 21.335], [4.834, 0.652, 22.863], [4.852, 4.253, 19.217], [4.991, 0.419, 17.348], [1.321, 9.218, 19.165], [4.957, 5.326, 17.208], [8.26, 9.438, 19.112], [5.166, 1.077, 15.487], [10.188, 3.102, 18.854], [10.08, 5.584, 21.054], [1.328, 4.465, 21.339], [3.082, 0.328, 21.051], [3.081, 5.575, 21.045], [3.016, 10.229, 17.443], [10.082, 0.333, 21.043], [6.86, 1.405, 18.073], [10.006, 8.178, 18.716], [6.582, 7.051, 22.436], [1.33, 0.65, 22.864], [1.411, 4.769, 15.718], [6.55, 9.168, 14.926], [1.328, 3.092, 22.814], [2.193, 2.486, 16.888], [7.797, 7.744, 14.483], [4.827, 3.094, 22.817], [8.253, 5.32, 17.435], [3.08, 3.05, 20.857], [6.599, 4.098, 17.499], [8.313, 0.182, 17.421], [8.329, 5.904, 22.87], [4.61, 8.836, 15.646], [1.237, 4.298, 19.294], [0.018, 1.451, 15.834], [1.485, 1.731, 19.087], [10.081, 8.307, 20.857], [6.581, 8.305, 20.853], [6.547, 7.982, 18.612], [10.082, 7.054, 22.442], [4.831, 5.902, 22.859], [4.913, 9.551, 19.122], [10.082, 3.057, 20.856], [8.5, 4.22, 19.227], [3.082, 7.049, 22.432], [3.081, 8.301, 20.848], [10.083, 1.8, 22.437], [6.583, 0.332, 21.046], [6.582, 1.798, 22.441], [2.952, 3.246, 18.757], [9.686, 1.281, 18.322], [8.333, 0.65, 22.863], [1.331, 9.715, 21.335], [3.082, 1.798, 22.442], [1.106, 0.601, 17.513], [4.683, 7.071, 18.523], [8.331, 8.346, 22.809], [3.214, 8.525, 18.64], [4.831, 8.343, 22.807], [8.333, 3.092, 22.811], [4.831, 4.46, 21.338], [6.582, 5.58, 21.047], [8.332, 4.467, 21.341], [6.587, 9.426, 17.089], [10.141, 9.531, 17.22], [6.625, 6.593, 17.02], [1.334, 8.344, 22.808], [4.833, 9.714, 21.335], [4.543, 1.938, 18.529], [9.951, 3.372, 15.129], [1.334, 5.903, 22.865], [2.959, 5.12, 17.783], [6.576, 3.053, 20.86], [4.281, 6.296, 15.322], [6.404, 4.76, 14.217], [4.891, 5.511, 13.777], [6.41, 2.266, 13.387], [8.222, 10.376, 15.347], [6.136, 2.908, 18.842], [4.126, 3.856, 15.884], [8.312, 6.926, 18.77], [1.598, 5.954, 17.034], [9.828, 0.3, 14.652], [3.793, 4.406, 12.993]]}, "structure_after_r2SCAN": {"cell_angstrom": [10.5, 10.5, 28.0], "elements": "O O Si O Si Si Si O O O O Si O O O O O O O Si O Si O Si O Si Si O O Si O Si O O O O O Si O O Si O Si Si O O Si O O O O Si Si O O O Si O Si O O O O O O O O Si O Si Si O Hf O O Hf O Hf O O Hf O Hf O O O O O Hf Hf O O Hf O O O O Hf O O Hf O O O O O O O Hf Hf O O O O Hf O Hf O Hf Hf O O Hf Hf Hf O O Hf O O Hf O Hf O O O O Hf O Hf O O O O O Al O O Al O O Al Al O", "tags": "0111000110110110100101010110110110111100010001011111101100011000100111012211111112222121122112112121121111221221212222211222112122222111221121211111111111", "positions_angstrom": [[1.367, 3.552, 9.161], [8.667, 5.433, 15.244], [6.723, 5.129, 9.7], [1.845, 2.852, 14.174], [2.68, 0.043, 7.366], [1.785, 3.06, 7.665], [7.221, 2.867, 6.05], [5.604, 10.174, 13.352], [8.96, 8.561, 10.826], [1.906, 1.447, 7.598], [6.47, 8.675, 11.335], [5.354, 7.5, 11.394], [5.672, 4.278, 8.753], [0.209, 9.559, 14.177], [5.101, 7.006, 12.895], [3.459, 10.0, 8.712], [9.928, 2.238, 10.66], [0.466, 3.497, 6.74], [2.461, 7.602, 8.692], [8.745, 6.598, 14.101], [6.526, 1.433, 5.649], [3.246, 7.702, 15.324], [8.234, 2.994, 7.402], [7.657, 9.516, 10.668], [9.153, 5.465, 6.672], [7.069, 3.392, 13.971], [9.48, 1.112, 11.735], [6.089, 9.77, 6.883], [0.117, 10.49, 11.611], [5.1, 1.164, 13.722], [8.081, 5.749, 8.99], [0.001, 9.035, 10.964], [8.521, 3.744, 13.125], [5.876, 3.805, 6.263], [-0.123, 6.565, 17.652], [10.313, 7.026, 14.203], [5.844, 6.233, 10.482], [0.614, 3.356, 10.603], [10.291, 7.312, 7.985], [7.688, 7.738, 7.46], [4.943, 3.433, 7.573], [9.522, 3.869, 16.945], [8.811, 6.591, 7.793], [9.366, 3.856, 6.52], [3.839, 0.305, 6.218], [3.961, 8.164, 10.811], [5.399, 0.698, 6.615], [1.813, 2.947, 11.598], [10.229, 4.638, 11.161], [8.536, 6.161, 12.531], [2.294, 7.923, 14.061], [2.308, 3.516, 15.601], [8.723, 4.731, 11.81], [5.242, 8.067, 8.673], [7.489, 4.268, 10.862], [7.832, 2.83, 15.282], [3.756, 8.474, 9.244], [8.5, 3.417, 5.13], [6.584, 8.789, 8.05], [3.769, 1.668, 12.934], [2.257, 7.515, 16.665], [1.533, 9.385, 7.069], [3.312, 3.668, 7.363], [7.314, 9.8, 9.099], [8.038, 0.445, 11.348], [0.505, 9.265, 9.462], [5.182, 1.82, 7.805], [0.767, 8.186, 13.596], [9.512, 1.502, 13.31], [2.83, 2.998, 12.85], [1.046, 8.33, 8.248], [0.791, 8.053, 11.964], [7.995, 9.702, 21.201], [4.497, 0.637, 22.728], [4.528, 4.234, 19.082], [4.693, 0.393, 17.209], [0.996, 9.228, 19.027], [4.659, 5.311, 17.107], [7.937, 9.428, 18.987], [4.929, 1.068, 15.359], [9.868, 3.071, 18.736], [9.743, 5.57, 20.92], [0.991, 4.451, 21.205], [2.745, 0.314, 20.916], [2.744, 5.561, 20.91], [2.713, 10.199, 17.315], [9.745, 0.319, 20.908], [6.547, 1.389, 17.956], [9.684, 8.166, 18.58], [6.245, 7.037, 22.302], [0.993, 0.636, 22.729], [1.123, 4.702, 15.584], [6.32, 9.093, 14.818], [0.991, 3.078, 22.679], [1.906, 2.446, 16.773], [7.664, 7.752, 14.382], [4.49, 3.079, 22.683], [7.949, 5.299, 17.312], [2.743, 3.035, 20.723], [6.29, 4.082, 17.377], [8.012, 0.185, 17.294], [7.992, 5.89, 22.735], [4.363, 8.817, 15.579], [0.914, 4.279, 19.164], [-0.261, 1.399, 15.764], [1.167, 1.722, 18.972], [9.744, 8.293, 20.722], [6.244, 8.291, 20.718], [6.238, 7.975, 18.482], [9.745, 7.04, 22.307], [4.494, 5.888, 22.724], [4.598, 9.532, 18.98], [9.745, 3.043, 20.721], [8.175, 4.203, 19.098], [2.745, 7.034, 22.298], [2.744, 8.287, 20.714], [9.746, 1.786, 22.303], [6.246, 0.318, 20.911], [6.245, 1.784, 22.306], [2.632, 3.227, 18.625], [9.381, 1.24, 18.234], [7.996, 0.636, 22.729], [0.994, 9.701, 21.2], [2.745, 1.784, 22.307], [0.81, 0.556, 17.427], [4.374, 7.063, 18.401], [7.994, 8.331, 22.675], [2.897, 8.504, 18.511], [4.494, 8.329, 22.672], [7.996, 3.078, 22.677], [4.494, 4.446, 21.204], [6.245, 5.566, 20.913], [7.995, 4.453, 21.207], [6.317, 9.414, 16.958], [9.812, 9.501, 17.08], [6.319, 6.585, 16.889], [0.997, 8.33, 22.673], [4.496, 9.7, 21.2], [4.225, 1.915, 18.388], [9.729, 3.315, 15.051], [0.996, 5.889, 22.73], [2.64, 5.099, 17.648], [6.239, 3.039, 20.726], [4.021, 6.267, 15.209], [6.187, 4.702, 14.127], [4.701, 5.492, 13.699], [6.261, 2.204, 13.269], [7.938, 10.375, 15.212], [5.809, 2.886, 18.698], [3.866, 3.824, 15.812], [8.003, 6.916, 18.633], [1.288, 5.927, 16.887], [9.566, 0.26, 14.568], [3.619, 4.387, 12.904]]}, "run_times": ["melt and quench of 2 cells with the learned potential PET-MAD, 64 runs (154 atoms): 1,910 to 7,190 s each on 4 vCPUs (AMD EPYC, Intel Xeon).", "r²SCAN relaxation, 128 runs (154 atoms): 103 to 840 s each on 16 vCPUs (AMD EPYC, Intel Xeon).", "HSE06 single point, 4 runs (154 atoms): 361 to 595 s each on 16 vCPUs (AMD EPYC)."]}